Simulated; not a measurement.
{"formula": "S", "space_group": "C2", "property": "spin–orbit splittings at the band edges", "method": {"name": "r²SCAN with spin–orbit coupling", "program": "dft", "known_error": "In our tests on 11 semiconductors with no atom heavier than tellurium, r²SCAN's split-off energies were typically 5% under the measured ones (in Carrier and Wei, arXiv:cond-mat/0403409), while its gaps are usually too narrow, and its spin splittings have had only one test against measurement (Sakano et al., arXiv:1205.3005)."}, "notes": ["The bands, and so the gap, were made self-consistent with spin–orbit coupling, with no atom moved.", "Coordinates of k are in the reciprocal axes of the conventional cell.", "The remaining notes are on the crystal's structure and ground state.", "Another structure of this formula, a measured one (COD 9011362) in space group Fddd, made of separate S₈ molecules, lies 6 meV per atom below the crystal.", "The gap in r²SCAN+rVV10 is typically 20 to 30% too narrow, by our tests."], "values": {"r²SCAN_gap_without_the_coupling_eV": 2.3, "r²SCAN_gap_with_the_coupling_eV": 2.29, "valence_top_at": "near k = (0.87, 0, −0.15)", "conduction_bottom_at": "near k = (0.71, 0.46, −0.33)", "valence_spin_splitting_meV": 0, "conduction_spin_splitting_meV": 0}, "measured": ["Measured on S (native sulfur, Fddd): band gap 2.6 eV (approximate).", "Measured on S (Fddd): band gap 2.65 eV (298 K).", "Measured on S (Fddd): band gap 2.5 eV."], "structure": {"cell": {"a": 17.251, "b": 9.058, "c": 14.02, "beta": 113.27}, "sites": [["S", "2a", 0, 0, 0], ["S", "2b", 0, 0.2153, 0.5], ["S", "4c", 0.0175, 0.7124, 0.8535], ["S", "4c", 0.0225, 0.5082, 0.661], ["S", "4c", 0.0284, 0.2037, 0.2073], ["S", "4c", 0.0382, 0.0404, 0.3141], ["S", "4c", 0.0473, 0.5605, 0.9722], ["S", "4c", 0.0492, 0.6651, 0.572], ["S", "4c", 0.053, 0.0812, 0.6284], ["S", "4c", 0.0577, 0.607, 0.2817], ["S", "4c", 0.0608, 0.1348, 0.9334], ["S", "4c", 0.1908, 0.4079, 0.8936], ["S", "4c", 0.191, 0.8816, 0.2424], ["S", "4c", 0.1938, 0.9333, 0.5429], ["S", "4c", 0.2007, 0.4597, 0.2012], ["S", "4c", 0.2056, 0.9773, 0.8552], ["S", "4c", 0.2139, 0.3397, 0.6148], ["S", "4c", 0.2192, 0.5025, 0.5147], ["S", "4c", 0.2264, 0.819, 0.9684], ["S", "4c", 0.2381, 0.0285, 0.1666], ["S", "4c", 0.2407, 0.3141, 0.3244]], "relaxed_in": "r²SCAN+rVV10", "starting_structure": "a calculated one from the Materials Project"}, "ground_state": {"method": "r²SCAN+rVV10", "program": "dft", "energy_above_hull_meV_per_atom": 6, "magnetic_order": "none"}, "notes_on_the_results": {"notes": ["Without the coupling, neither edge is a threefold level that lies clear of the other bands, so no split-off energy is given.", "Spins at the valence edge: the band's two branches lie within 1 meV of each other. The edge lies 0.101 Å⁻¹ from the zone-boundary point k = (1, 0, 0), where time reversal makes them meet, and 28 meV higher than the band there. That is more than the splitting, so the edge has been moved by something else, and no linear coefficient describes it.", "Spins at the conduction edge: the band's two branches lie within 1 meV of each other. The edge lies 0.140 Å⁻¹ from the zone-boundary point k = (0.5, 0.5, −0.5), where time reversal makes them meet, and 46 meV lower than the band there. That is more than the splitting, so the edge has been moved by something else, and no linear coefficient describes it.", "The remaining notes are on the crystal's structure and ground state.", "The crystal's relaxation began in space group P2 with 80 atoms in the primitive cell, and ended within 0.03 Å of the higher symmetry of space group C2."]}, "run_times": {"this_property": ["r²SCAN single point, 2 runs (40 atoms): 11 s (15 k-points) and 23 s (48 k-points) on 16 vCPUs (AMD EPYC).", "r²SCAN single point with band energies, 3 runs (40 atoms, 15 k-points): from 43 s (bands at 30 k-points) to 65 s (bands at 51 k-points) on 16 vCPUs (AMD EPYC), summing to 2.9 min.", "r²SCAN+SOC single point with band energies (40 atoms, 15 k-points, with a search for the band edges over many further k-points): 3.8 min on 16 vCPUs (AMD EPYC).", "Together these used 1.9 vCPU-hours."]}}